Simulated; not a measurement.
{"formula": "Rb2Ce2CdSe6", "space_group": "C2/m", "property": "orbital make-up of the electronic states", "method": {"name": "r²SCAN+rVV10, with Löwdin's projections of the states", "program": "our DFT code", "known_error": "In our tests on 61 crystals, our DFT code and VASP agreed within 0.05 eV on a centre and 1 point on a share nine times in ten, but another choice of orbitals often changes a share by 10 to 60% of itself, and typically moves a centre by 0.1 eV, or by 0.3 for an early metal's d and 0.7 for a metal's p."}, "notes": ["Our DFT code projects the states on free atoms' orbitals, made orthogonal by Löwdin's method, and our own script averages over energy, so counts and shares are approximate.", "A shell's centre is the mean energy of the middle 80% of its filled states, over all its element's atoms, and its marks are the means around their 10% and 90% points. Its count includes its share of the bonds, so a formally empty shell has one too.", "In our tests against measurement (in arXiv:1505.05245 and arXiv:2007.11150), r²SCAN put the d states of Zn and Cd 1.6 to 3.2 eV too high.", "Energies are from the valence-band top, and states are counted down to −12 eV, or −17 for Rb 4p, Ce 5d, Cd 4d and Se 4p. A shell may have gaps between its marks, so its centre is a mean and needn't be a level. Weight in a distant band can pull a mark far out, and the centre too.", "The shares of the highest filled and the lowest empty state are means over any states that are degenerate with them. Those within 0.3 eV can differ, since a flatter band nearby can outweigh that state.", "The rest of the states lies in shells that aren't named, such as most elements' outer s, or in no orbital, as between the atoms. Most metals' empty p shells aren't projected on, so their neighbours' counts and shares take in part of that weight.", "The d shell of Ce is wide enough to take in part of the neighbours' states, so its weight in the filled states can be too high.", "These states are calculated without spin–orbit coupling, which would split Ce 4f, Rb 4p and Se 4p.", "The remaining notes are on the crystal's structure and ground state.", "r²SCAN leaves the 4f electron of trivalent Ce at the Fermi level, which can make an insulator a metal. A partly filled 4f shell has several states in r²SCAN, and a calculation can end in one that is up to 0.1 eV per atom above the lowest.", "The gap in r²SCAN+rVV10 is typically 20 to 30% too narrow, by our tests."], "caution": "The crystal's structure or ground state is in some doubt; see the notes after the results.", "values": {"filled_shells": {"Rb 4p": {"electrons_per_atom": 6.0, "centre_eV": -10.23, "lower_mark_eV": -10.6, "upper_mark_eV": -10.1}, "Ce 5d": {"electrons_per_atom": 2.1, "centre_eV": null, "lower_mark_eV": null, "upper_mark_eV": -0.8}, "Ce 4f": {"electrons_per_atom": 1.0, "centre_eV": -0.52, "lower_mark_eV": -1.3, "upper_mark_eV": -0.1}, "Cd 4d": {"electrons_per_atom": 10.0, "centre_eV": -7.54, "lower_mark_eV": -7.6, "upper_mark_eV": -7.5}, "Se 4p": {"electrons_per_atom": 4.7, "centre_eV": -1.21, "lower_mark_eV": -2.4, "upper_mark_eV": -0.2}}, "shares_within_0.3_eV_of_the_valence_band_top_percent": {"Se 4p": 82, "Ce 4f": 12, "Ce 5d": 3, "Cd 4d": 2, "the rest": 2}, "shares_within_0.3_eV_of_the_conduction_band_bottom_percent": {"Ce 4f": 97, "Se 4p": 2, "Ce 5d": 1, "the rest": 1}, "shares_of_the_highest_filled_state_percent": {"Se 4p": 79, "Ce 4f": 16, "Cd 4d": 2, "Ce 5d": 1, "the rest": 2}, "shares_of_the_lowest_empty_state_percent": {"Ce 4f": 100}}, "structure": {"cell": {"a": 7.183, "b": 12.493, "c": 8.389, "beta": 106.04}, "sites": [["Rb", "4g", 0, 0.1628, 0], ["Ce", "4h", 0, 0.3336, 0.5], ["Cd", "2c", 0, 0, 0.5], ["Se", "4i", 0.2715, 0, 0.3069], ["Se", "8j", 0.2327, 0.1696, 0.6952]], "relaxed_in": "r²SCAN+rVV10", "starting_structure": "a calculated one from the Alexandria database"}, "ground_state": {"method": "r²SCAN+rVV10", "program": "our DFT code", "energy_above_hull_meV_per_atom": 79, "magnetic_order": "none"}, "notes_on_the_results": {"notes": ["Part of Ce 5d lies far down, among the s bands, which pull its lower mark down to −11.2 eV, and can pull its centre too, which comes out at −2.69 eV, so neither is given as a value.", "The highest energy at which Rb 4p holds most of the states is −9.93 eV, and the next band begins 2.35 eV above that.", "The remaining notes are on the crystal's structure and ground state.", "Its Ce comes out tetravalent, with no moment, which is doubtful in a compound without N, O, F or Cl: in our tests Ce was trivalent in all 30 such compounds that had a gap and a measured structure, though most of their formulas ask for that. So the real crystal, if it exists, may have moments on Ce, and then a narrower gap or none, whatever the method's usual error."]}, "run_times": {"this_property": ["Our DFT code, r²SCAN+rVV10 single point with density of states (11 atoms, 48 k-points, 567-point k-mesh for the density of states): 91 s on 16 vCPUs (Intel Xeon)."]}}